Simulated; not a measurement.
{"formula": "Pd12Ag5Au", "space_group": "C2/m", "property": "Mössbauer parameters", "of": {"nucleus": "197Au"}, "method": {"name": "r²SCAN", "program": "dft", "known_error": "Those of linear gold(I) were 11 to 38% too small, and those of square-planar gold(III) up to 1.9 mm/s off, most of all where the measured one is near zero."}, "notes": ["Spin–orbit coupling is left out, which can move the gradients at and beside Au. In our tests it moved some heavy elements' by next to nothing, and Bi's in Bi₂Se₃ by over half."], "caution": "Some of these results are doubtful; see the notes after them.", "values": {"sites": {"Au": {"isomer_shift_mm_per_s": null, "quadrupole_splitting_mm_per_s": 0.25}}}, "structure": {"cell": {"a": 14.477, "b": 8.399, "c": 4.892, "beta": 108.53}, "sites": [["Pd", "4g", 0, 0.3322, 0], ["Pd", "4h", 0, 0.1676, 0.5], ["Pd", "8j", 0.1667, 0.1672, 0.3328], ["Pd", "8j", 0.167, 0.3321, 0.833], ["Ag", "2a", 0, 0, 0], ["Ag", "4i", 0.1665, 0, 0.8329], ["Ag", "4i", 0.3327, 0, 0.6671], ["Au", "2d", 0, 0.5, 0.5]], "relaxed_in": "r²SCAN", "starting_structure": "a calculated one from the Alexandria database"}, "ground_state": {"method": "r²SCAN", "program": "dft", "energy_above_hull_meV_per_atom": 19, "magnetic_order": "none"}, "notes_on_the_results": {"notes": ["The parameters are for atoms at rest. Velocities are for the γ ray of 77.3 keV. The splitting has the sign of eQVzz, for the ground level's tabulated quadrupole moment Q of +547 mb (Stone, IAEA, INDC(NDS)-0833, 2021).", "At Au the isomer shift comes out as +1.14 mm/s.", "At Au, a coarser mesh of k-points changes the quadrupole splitting by 0.07 mm/s.", "So its gradient, in 10²¹ V/m², isn't given as a value: Vzz = +2.11 towards a neighbouring Ag and η = 0.87.", "By Löwdin's projections in the DFT code, Au's d orbitals hold 9.72 electrons, and dxy + dx²−y² − (dxz + dyz)/2 − dz² is −0.01, with z along the axis of Vzz. These counts move charge from anions to cations, so they compare only between sites with like neighbours, and to about 0.03 electron. A positive imbalance makes Vzz more positive, but uneven p orbitals, which aren't counted, often outweigh it.", "The isomer shift is against a source in Pt, from the density at the nucleus by a straight line that is fitted to the measured shifts of 12 sites. It misses those by nearly a fifth of their range, so the shift isn't given as a value."]}, "run_times": {"this_property": ["r²SCAN single point with electric field gradients (18 atoms, 704 k-points): 58 s on 16 vCPUs (Intel Xeon).", "r²SCAN single point with electric field gradients on a coarser k-mesh as a check (18 atoms, 324 k-points): 2.6 min on 4 vCPUs (Intel Xeon).", "r²SCAN single point (18 atoms, 768 k-points): 2.2 min on 16 vCPUs (Intel Xeon).", "Together these used 61 vCPU-minutes."]}}